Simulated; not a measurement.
{"formula": "Cs5RbBi2", "space_group": "P-6m2", "property": "electric field gradients and quadrupole couplings", "method": {"name": "r²SCAN+rVV10", "program": "dft", "known_error": "In our tests on 74 crystals, 83 quadrupole couplings of various elements lay typically 10% from the measured ones, and within 25% four times in five, though small ones can be far off."}, "notes": ["The gradients are for atoms at rest. Vzz is the tensor's principal value of largest size. A coupling is the size of eQVzz/h, for the isotope's tabulated quadrupole moment Q (Stone, IAEA, INDC(NDS)-0833, 2021, and for Bi arXiv:2503.19488). A site's number counts its element's sites in the structure's order. The gradients are calculated with harder PAW data than usual, which can change the gradients at elements other than Bi by about a tenth.", "Spin–orbit coupling is left out, which can move the gradients at and beside Bi. In our tests it moved some heavy elements' by next to nothing, and Bi's in Bi₂Se₃ by over half.", "The remaining notes are on the crystal's structure and ground state.", "Without spin–orbit coupling, the gap in r²SCAN+rVV10 of a compound of Pb, Bi or Po can be far wider than the real one, as it is in PbTe and Bi₂Te₃."], "structure": {"cell": {"a": 6.565, "c": 11.833}, "sites": [["Cs", "1a", 0, 0, 0], ["Cs", "2h", "1/3", "2/3", 0.3336], ["Cs", "2i", "2/3", "1/3", 0.1651], ["Rb", "1b", 0, 0, 0.5], ["Bi", "1c", "1/3", "2/3", 0], ["Bi", "1f", "2/3", "1/3", 0.5]], "relaxed_in": "r²SCAN+rVV10", "starting_structure": "a calculated one from the Open Quantum Materials Database"}, "values": {"sites": {"Cs1": {"Vzz_1e21_V_per_m2": 14.8, "asymmetry": 0.0, "isotope": "133Cs", "quadrupole_coupling_size_MHz": 1.22, "highest_NQR_line_MHz": 0.262}, "Cs2": {"Vzz_1e21_V_per_m2": -4.18, "asymmetry": 0.0, "isotope": "133Cs", "quadrupole_coupling_size_MHz": 0.346, "highest_NQR_line_MHz": 0.074}, "Cs3": {"Vzz_1e21_V_per_m2": -4.3, "asymmetry": 0.0, "isotope": "133Cs", "quadrupole_coupling_size_MHz": 0.356, "highest_NQR_line_MHz": 0.076}, "Rb": {"Vzz_1e21_V_per_m2": 7.62, "asymmetry": 0.0, "isotope": "87Rb", "quadrupole_coupling_size_MHz": 24.6, "highest_NQR_line_MHz": 12.3}, "Bi1": {"Vzz_1e21_V_per_m2": 10.5, "asymmetry": 0.0, "Vzz_axis": "along c (towards a neighbouring Cs)", "isotope": "209Bi", "quadrupole_coupling_size_MHz": 108, "highest_NQR_line_MHz": 17.9}, "Bi2": {"Vzz_1e21_V_per_m2": -1.49, "asymmetry": 0.0, "Vzz_axis": "along c (towards a neighbouring Cs)", "isotope": "209Bi", "quadrupole_coupling_size_MHz": 15.2, "highest_NQR_line_MHz": 2.53}}}, "ground_state": {"method": "r²SCAN+rVV10", "program": "dft", "energy_above_hull_meV_per_atom": 21, "magnetic_order": "none"}, "notes_on_the_results": {"notes": ["By Löwdin's projections, Bi1's p orbital along the axis of Vzz holds 1.29 electrons, and the two across it 1.30 each on average; Bi2's p orbital along the axis of Vzz holds 1.36 electrons, and the two across it 1.39 each on average. These counts move charge from anions to cations, so they compare only between sites with like neighbours, and to about 0.03 electron. In our tests an imbalance of under 0.2 electron followed the gradient poorly.", "The remaining notes are on the crystal's structure and ground state.", "Spin–orbit coupling takes the ground state's density of states at the Fermi level from 0.00 to 0.21 per eV per atom."]}, "run_times": {"this_property": ["r²SCAN+rVV10 single point with electric field gradients, 2 runs (8 atoms, 800 eV cutoff): 42 s (1,183 k-points) and 94 s (600 k-points) on 16 vCPUs.", "r²SCAN+rVV10 single point (8 atoms, 320 k-points): 61 s on 4 vCPUs (Intel Xeon).", "Together these used 40 vCPU-minutes."]}}